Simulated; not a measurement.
{"material": "ZrZn on ZnO(10-10)", "family": "contacts to zinc oxide and gallium oxide", "design": {"semiconductor": "ZnO", "face": "(10-10)", "contact": "ZrZn"}, "name": "ZrZn on ZnO(10-10)", "semiconductor": "ZnO", "semiconductor_face": "(10-10)", "contact": "ZrZn", "contact_structure": "relaxed from COD 1540230", "contact_space_group": "Pm-3m", "spin": "none, so any magnetic order is left out", "terminating_element": null, "segregated_element": null, "method": "Periodic cells of alternating semiconductor and contact, each with two interfaces and its own orientation of the contact, which takes the strain. The learned potential PET-MAD chose each cell's endings and arrangement. Our DFT code then relaxed all but the semiconductor's middle in r²SCAN (PAW, 480 eV). A barrier joins r²SCAN's Fermi level to the bulk's HSE06 band edges through the electrostatic potential in that middle, with spin–orbit coupling in the valence edge. It and the interface energy are means of the cell's two interfaces. The interface energy is against the bulk semiconductor and the strained contact, whose strain energy is the learned potential's, at the chemical potentials given, which are in the middle of any range that is left free, and against the pure element for any added atoms. That with no reservoir has each cell at the potentials that favour it least, of those that the two crystals allow. A relaxation has settled once its forces are under 0.12 eV/Å and the next step promises under 0.03 eV, or once they are under 0.35 eV/Å and two steps have gained under 0.03 eV.", "check_against_measurements": {"summary": "This method failed its comparison with measurements on such contacts. Against published electron barriers of 28 contacts on ZnO and β-Ga₂O₃, it was 0.57 eV off (root mean square), and 0.28 eV too low on average. The difference between two contacts was 0.75 eV off, which is worse than the 0.25 eV of predicting none, as it makes barriers vary with the metal far more than measured ones do. Compounds and interface energies are unchecked. That comparison came before the search was made to favour stoichiometric faces, and a rerun of most of its cases was still worse than predicting none. The calculated gaps of ZnO and β-Ga₂O₃ are only 2.50 and 4.19 eV, against a measured 3.35 (as quoted in Allen's thesis, University of Canterbury, 2008) and 4.88 (as quoted by Mock et al., Physical Review B 96, 245205, 2017), so hole barriers are probably too low. So these values are this method's, and aren't known to be a real contact's.", "properties": {}}, "notes": ["every interface is clean and at 0 K; the search lets the outer 3 to 4 Å of each crystal mix, which for a reactive metal can take up most or all of the contact, as that may be only 11 Å thick", "the search is short and can miss the lowest arrangement, and the barriers have no image lowering or band bending", "the k-mesh is shifted to leave out the zone's centre, so states at a band's very edge aren't sampled; a negative barrier means that the Fermi level lies in the band, and its size is rough", "VASP supplied the band edges' small steps from the k-mesh to the true extrema, and the spin–orbit shift", "in choosing the cells, any more or less O than a stoichiometric face has was priced at whichever end of the semiconductor's range of chemical potentials favours it least"], "caution": "Some of these results are doubtful; see the notes after them.", "electron_barrier_eV": -0.12, "hole_barrier_eV": 2.62, "hse06_band_gap_eV": 2.5, "interface_energy_J_per_m2": -1.64, "interface_energy_with_no_reservoir_J_per_m2": -1.13, "values_are": "means over the cells", "cells_without_a_result": 0, "barrier_standard_error_eV": 0.27, "barrier_standard_error_is": "from the 0.27 eV by which such a contact's cells usually scatter", "chemical_potentials_against_the_elements_eV": {"Zn": -0.33, "O": -2.94, "Zr": -0.33}, "cells": [{"contact_face": "(100)", "contact_strains_percent": [4.8, -2.5], "area_angstrom2": 67.7, "formula": "O70Zn88Zr31", "electron_barrier_eV": -0.12, "hole_barrier_eV": 2.62, "interface_energy_J_per_m2": -1.64, "rough_electron_barriers_at_the_semiconductors_upper_and_lower_faces_from_the_field_in_its_middle_eV": [-0.06, -0.18], "k_mesh": [4, 4, 1], "largest_force_eV_per_angstrom": 0.059, "relaxation_settled": true, "thickest_mixed_layer_angstrom": 2.3, "contact_atoms": 55, "contact_atoms_over_3.6_angstrom_from_the_semiconductors": 30, "structure_from_the_learned_potential": {"lattice_angstrom": [[6.478, 0.0, 0.0], [0.0, 10.451, 0.0], [1.676, -1.758, 38.544]], "species": ["Zr", "Zr", "Zr", "Zr", "Zr", "Zr", "Zn", "Zn", "Zn", "Zn", "Zn", "Zn", "Zr", "Zr", "Zr", "Zr", "O", "O", "O", "Zr", "Zr", "Zn", "O", "O", "O", "Zn", "O", "Zn", "O", "Zn", "Zn", "Zr", "Zn", "Zn", "O", "Zn", "Zn", "O", "Zn", "O", "O", "O", "O", "O", "Zn", "O", "Zn", "Zn", "Zn", "Zn", "O", "Zn", "O", "Zn", "O", "Zn", "O", "Zn", "O", "Zn", "O", "Zn", "O", "Zn", "O", "Zn", "O", "Zn", "O", "Zn", "O", "Zn", "O", "Zn", "O", "Zn", "O", "Zn", "O", "Zn", "O", "Zn", "O", "Zn", "O", "Zn", "O", "Zn", "O", "Zn", "O", "Zn", "O", "Zn", "O", "Zn", "O", "Zn", "O", "Zn", "O", "Zn", "O", "Zn", "O", "Zn", "O", "Zn", "O", "Zn", "O", "Zn", "O", "Zn", "Zn", "Zn", "Zn", "O", "O", "O", "O", "O", "O", "Zn", "Zn", "Zn", "Zn", "O", "O", "Zn", "Zn", "O", "Zn", "O", "O", "Zn", "O", "Zn", "O", "Zn", "O", "Zn", "O", "O", "Zn", "Zn", "Zn", "O", "O", "O", "Zr", "Zr", "O", "O", "O", "Zr", "Zr", "Zr", "Zr", "Zn", "Zn", "Zn", "Zn", "Zn", "Zn", "Zr", "Zr", "Zr", "Zr", "Zr", "Zr", "Zn", "Zn", "Zn", "Zn", "Zn", "Zn", "Zr", "Zr", "Zr", "Zr", "Zr", "Zr", "Zn", "Zn", "Zn", "Zn", "Zn", "Zn"], "cartesian_positions_angstrom": [[4.86, 0.16, -15.514], [1.702, 0.343, -15.374], [1.67, 7.338, -15.304], [4.893, 7.306, -15.295], [1.68, 3.568, -15.122], [4.908, 3.566, -15.062], [0.082, 9.253, -13.842], [3.238, 5.452, -13.792], [6.187, 1.567, -13.612], [0.03, 5.452, -13.585], [3.283, 9.397, -13.416], [3.453, 1.548, -13.314], [4.979, 7.553, -12.127], [1.732, 7.364, -12.126], [1.377, 3.235, -12.035], [4.549, 3.722, -11.734], [0.166, 8.97, -11.712], [0.459, 1.291, -11.671], [3.471, 6.322, -11.628], [1.843, 10.379, -11.0], [5.124, 0.332, -10.822], [0.19, 5.503, -10.832], [4.955, 2.327, -10.286], [4.715, 8.611, -10.178], [1.967, 8.38, -10.157], [2.483, 5.104, -10.098], [3.28, 0.451, -9.605], [2.94, 2.623, -9.498], [0.192, 10.341, -9.42], [4.809, 5.593, -9.438], [0.231, 3.271, -9.439], [0.06, 8.15, -9.395], [3.355, 7.54, -9.053], [3.257, 0.023, -7.586], [3.212, 3.189, -7.591], [-0.005, 5.332, -7.525], [3.191, 5.214, -7.535], [0.002, 3.29, -7.512], [0.029, 0.063, -7.392], [0.011, 8.435, -7.395], [3.246, 8.522, -7.371], [4.855, 0.652, -6.622], [1.67, 0.647, -6.594], [1.614, 5.835, -6.521], [4.84, 2.657, -6.609], [4.82, 5.8, -6.482], [1.616, 2.64, -6.56], [1.676, 7.803, -6.437], [4.82, 7.769, -6.438], [4.852, 0.044, -4.683], [4.863, 8.508, -4.659], [4.858, 5.181, -4.609], [4.856, 3.208, -4.718], [1.626, 0.037, -4.665], [1.616, 8.505, -4.651], [1.617, 5.207, -4.624], [1.62, 3.234, -4.701], [3.239, 7.846, -3.74], [3.239, 5.866, -3.74], [3.239, 2.62, -3.74], [3.239, 0.64, -3.74], [6.478, 7.846, -3.74], [6.478, 5.866, -3.74], [6.478, 2.62, -3.74], [6.478, 0.64, -3.74], [6.478, 0.008, -1.87], [6.478, 8.479, -1.87], [6.478, 5.233, -1.87], [6.478, 3.253, -1.87], [3.239, 0.008, -1.87], [3.239, 8.479, -1.87], [3.239, 5.233, -1.87], [3.239, 3.253, -1.87], [4.858, 7.846, -0.935], [4.858, 5.866, -0.935], [4.858, 2.62, -0.935], [4.858, 0.64, -0.935], [1.619, 7.846, -0.935], [1.619, 5.866, -0.935], [1.619, 2.62, -0.935], [1.619, 0.64, -0.935], [1.619, 0.008, 0.935], [1.619, 8.479, 0.935], [1.619, 5.233, 0.935], [1.619, 3.253, 0.935], [4.858, 0.008, 0.935], [4.858, 8.479, 0.935], [4.858, 5.233, 0.935], [4.858, 3.253, 0.935], [6.478, 7.846, 1.87], [6.478, 5.866, 1.87], [6.478, 2.62, 1.87], [6.478, 0.64, 1.87], [3.239, 7.846, 1.87], [3.239, 5.866, 1.87], [3.239, 2.62, 1.87], [3.239, 0.64, 1.87], [3.239, 0.008, 3.74], [3.239, 8.479, 3.74], [3.239, 5.233, 3.74], [3.239, 3.253, 3.74], [6.478, 0.008, 3.74], [6.478, 8.479, 3.74], [6.478, 5.233, 3.74], [6.478, 3.253, 3.74], [1.62, 7.831, 4.637], [1.62, 5.853, 4.705], [1.62, 2.626, 4.646], [1.618, 0.651, 4.653], [4.858, 7.844, 4.663], [4.857, 5.863, 4.701], [4.857, 2.617, 4.645], [4.858, 0.638, 4.669], [1.614, 10.431, 6.475], [4.855, 10.415, 6.497], [1.624, 5.218, 6.555], [4.857, 5.223, 6.549], [4.855, 3.245, 6.535], [1.625, 8.453, 6.529], [1.624, 3.243, 6.542], [4.86, 8.433, 6.582], [3.23, 0.619, 7.409], [6.477, 0.614, 7.419], [6.476, 2.592, 7.399], [3.242, 2.597, 7.421], [0.034, 7.807, 7.452], [3.212, 7.794, 7.453], [0.0, 5.83, 7.535], [3.243, 5.816, 7.558], [3.185, 10.378, 9.212], [0.027, 10.376, 9.232], [6.454, 3.233, 9.308], [-0.002, 5.215, 9.368], [3.265, 3.208, 9.351], [3.157, 8.386, 9.361], [3.255, 5.19, 9.395], [0.108, 8.388, 9.367], [4.872, 7.914, 10.071], [4.844, 0.459, 10.096], [4.88, 2.44, 10.097], [1.604, 0.632, 10.158], [1.599, 2.571, 10.137], [4.88, 5.873, 10.398], [1.611, 5.547, 10.465], [1.641, 8.259, 10.659], [4.64, 0.157, 12.026], [1.802, 10.394, 12.041], [4.84, 8.172, 12.066], [5.081, 2.327, 12.116], [1.45, 2.986, 12.177], [1.637, 5.153, 12.433], [4.735, 6.006, 12.484], [3.561, 4.354, 12.436], [2.872, 6.747, 12.884], [0.219, 6.577, 12.784], [3.323, 2.453, 13.192], [0.006, 8.637, 13.364], [0.089, 1.983, 13.423], [3.298, 8.681, 13.51], [4.902, 0.18, 14.921], [1.762, 0.239, 14.931], [5.197, 3.958, 15.084], [1.529, 3.898, 15.217], [5.048, 7.048, 15.34], [1.606, 7.023, 15.347], [3.371, 2.031, 16.475], [0.114, 8.988, 16.676], [0.091, 1.95, 16.674], [3.356, 5.366, 16.751], [3.336, 8.923, 16.716], [0.1, 5.436, 17.013], [1.789, 0.357, 18.274], [1.799, 7.178, 18.44], [1.775, 3.586, 18.35], [4.906, 0.346, 18.287], [4.886, 7.182, 18.431], [4.92, 3.591, 18.376], [0.107, 9.006, 19.83], [0.103, 5.38, 20.102], [0.121, 2.007, 20.033], [3.346, 9.049, 19.937], [3.336, 5.314, 20.03], [3.347, 1.971, 20.061], [1.673, 0.268, 21.601], [1.78, 7.239, 21.467], [1.718, 3.616, 21.838], [5.018, 0.288, 21.585], [4.89, 7.224, 21.454], [4.968, 3.616, 21.8]]}, "structure_relaxed_in_r2scan": {"lattice_angstrom": [[6.478, 0.0, 0.0], [0.0, 10.451, 0.0], [1.692, -1.738, 38.605]], "species": ["Zr", "Zr", "Zr", "Zr", "Zr", "Zr", "Zn", "Zn", "Zn", "Zn", "Zn", "Zn", "Zr", "Zr", "Zr", "Zr", "O", "O", "O", "Zr", "Zr", "Zn", "O", "O", "O", "Zn", "O", "Zn", "O", "Zn", "Zn", "Zr", "Zn", "Zn", "O", "Zn", "Zn", "O", "Zn", "O", "O", "O", "O", "O", "Zn", "O", "Zn", "Zn", "Zn", "Zn", "O", "Zn", "O", "Zn", "O", "Zn", "O", "Zn", "O", "Zn", "O", "Zn", "O", "Zn", "O", "Zn", "O", "Zn", "O", "Zn", "O", "Zn", "O", "Zn", "O", "Zn", "O", "Zn", "O", "Zn", "O", "Zn", "O", "Zn", "O", "Zn", "O", "Zn", "O", "Zn", "O", "Zn", "O", "Zn", "O", "Zn", "O", "Zn", "O", "Zn", "O", "Zn", "O", "Zn", "O", "Zn", "O", "Zn", "O", "Zn", "O", "Zn", "O", "Zn", "Zn", "Zn", "Zn", "O", "O", "O", "O", "O", "O", "Zn", "Zn", "Zn", "Zn", "O", "O", "Zn", "Zn", "O", "Zn", "O", "O", "Zn", "O", "Zn", "O", "Zn", "O", "Zn", "O", "O", "Zn", "Zn", "Zn", "O", "O", "O", "Zr", "Zr", "O", "O", "O", "Zr", "Zr", "Zr", "Zr", "Zn", "Zn", "Zn", "Zn", "Zn", "Zn", "Zr", "Zr", "Zr", "Zr", "Zr", "Zr", "Zn", "Zn", "Zn", "Zn", "Zn", "Zn", "Zr", "Zr", "Zr", "Zr", "Zr", "Zr", "Zn", "Zn", "Zn", "Zn", "Zn", "Zn"], "cartesian_positions_angstrom": [[4.846, 0.12, -15.5], [1.686, 0.396, -15.408], [1.647, 7.306, -15.301], [4.871, 7.248, -15.293], [1.638, 3.568, -15.148], [4.879, 3.545, -15.103], [0.119, 9.248, -13.864], [3.218, 5.418, -13.77], [6.24, 1.525, -13.624], [-0.016, 5.409, -13.564], [3.187, 9.356, -13.501], [3.45, 1.488, -13.328], [4.925, 7.623, -12.145], [1.685, 7.393, -12.105], [1.462, 3.193, -12.018], [4.631, 3.62, -11.695], [0.139, 8.994, -11.69], [0.416, 1.282, -11.669], [3.416, 6.532, -11.487], [1.821, 10.405, -10.954], [5.109, 0.327, -10.797], [0.202, 5.478, -10.846], [5.008, 2.295, -10.201], [4.727, 8.617, -10.153], [1.925, 8.414, -10.102], [2.514, 5.091, -10.186], [3.306, 0.42, -9.58], [2.896, 2.633, -9.498], [0.168, 10.359, -9.403], [4.817, 5.532, -9.469], [0.263, 3.283, -9.447], [0.042, 8.107, -9.377], [3.359, 7.536, -9.049], [3.266, 0.034, -7.592], [3.214, 3.235, -7.577], [-0.024, 5.4, -7.57], [3.192, 5.271, -7.579], [0.004, 3.349, -7.492], [0.039, 0.091, -7.422], [0.018, 8.47, -7.358], [3.255, 8.539, -7.351], [4.866, 0.681, -6.615], [1.676, 0.68, -6.589], [1.605, 5.855, -6.529], [4.846, 2.692, -6.632], [4.802, 5.817, -6.465], [1.615, 2.685, -6.576], [1.678, 7.818, -6.443], [4.834, 7.776, -6.446], [4.853, 0.049, -4.71], [4.862, 8.514, -4.643], [4.858, 5.178, -4.635], [4.856, 3.205, -4.702], [1.627, 0.044, -4.692], [1.618, 8.512, -4.634], [1.618, 5.215, -4.664], [1.621, 3.239, -4.682], [3.239, 7.846, -3.74], [3.239, 5.866, -3.74], [3.239, 2.62, -3.74], [3.239, 0.64, -3.74], [6.478, 7.846, -3.74], [6.478, 5.866, -3.74], [6.478, 2.62, -3.74], [6.478, 0.64, -3.74], [6.478, 0.008, -1.87], [6.478, 8.479, -1.87], [6.478, 5.233, -1.87], [6.478, 3.253, -1.87], [3.239, 0.008, -1.87], [3.239, 8.479, -1.87], [3.239, 5.233, -1.87], [3.239, 3.253, -1.87], [4.858, 7.846, -0.935], [4.858, 5.866, -0.935], [4.858, 2.62, -0.935], [4.858, 0.64, -0.935], [1.619, 7.846, -0.935], [1.619, 5.866, -0.935], [1.619, 2.62, -0.935], [1.619, 0.64, -0.935], [1.619, 0.008, 0.935], [1.619, 8.479, 0.935], [1.619, 5.233, 0.935], [1.619, 3.253, 0.935], [4.858, 0.008, 0.935], [4.858, 8.479, 0.935], [4.858, 5.233, 0.935], [4.858, 3.253, 0.935], [6.478, 7.846, 1.87], [6.478, 5.866, 1.87], [6.478, 2.62, 1.87], [6.478, 0.64, 1.87], [3.239, 7.846, 1.87], [3.239, 5.866, 1.87], [3.239, 2.62, 1.87], [3.239, 0.64, 1.87], [3.239, 0.008, 3.74], [3.239, 8.479, 3.74], [3.239, 5.233, 3.74], [3.239, 3.253, 3.74], [6.478, 0.008, 3.74], [6.478, 8.479, 3.74], [6.478, 5.233, 3.74], [6.478, 3.253, 3.74], [1.62, 7.828, 4.649], [1.621, 5.849, 4.695], [1.62, 2.622, 4.66], [1.618, 0.646, 4.646], [4.858, 7.844, 4.681], [4.857, 5.861, 4.69], [4.858, 2.611, 4.66], [4.858, 0.631, 4.666], [1.611, 10.43, 6.49], [4.854, 10.414, 6.521], [1.625, 5.216, 6.565], [4.854, 5.223, 6.556], [4.852, 3.244, 6.529], [1.624, 8.451, 6.517], [1.618, 3.241, 6.536], [4.856, 8.43, 6.578], [3.225, 0.62, 7.405], [6.478, 0.615, 7.419], [6.472, 2.591, 7.429], [3.236, 2.596, 7.441], [0.037, 7.813, 7.477], [3.203, 7.792, 7.481], [-0.0, 5.832, 7.515], [3.241, 5.811, 7.549], [3.166, 10.39, 9.242], [0.036, 10.391, 9.274], [6.436, 3.245, 9.308], [-0.019, 5.238, 9.374], [3.262, 3.211, 9.335], [3.146, 8.394, 9.353], [3.27, 5.198, 9.425], [0.109, 8.402, 9.356], [4.867, 7.942, 10.09], [4.835, 0.436, 10.097], [4.866, 2.423, 10.099], [1.602, 0.68, 10.174], [1.594, 2.615, 10.169], [4.882, 5.903, 10.386], [1.601, 5.527, 10.44], [1.635, 8.322, 10.694], [4.57, 0.172, 12.072], [1.859, 10.44, 12.112], [4.847, 8.207, 12.039], [5.058, 2.236, 12.067], [1.429, 3.018, 12.198], [1.626, 5.186, 12.417], [4.746, 5.996, 12.505], [3.549, 4.361, 12.274], [2.882, 6.736, 12.848], [0.235, 6.594, 12.731], [3.365, 2.556, 13.209], [-0.042, 8.629, 13.393], [0.084, 2.024, 13.406], [3.321, 8.645, 13.557], [4.907, 0.163, 14.902], [1.752, 0.227, 14.918], [5.255, 3.968, 15.002], [1.55, 3.846, 15.248], [5.063, 7.117, 15.331], [1.608, 7.146, 15.406], [3.371, 1.986, 16.502], [0.105, 9.037, 16.732], [0.078, 1.945, 16.674], [3.375, 5.38, 16.644], [3.334, 8.958, 16.764], [0.109, 5.467, 16.947], [1.763, 0.365, 18.35], [1.802, 7.169, 18.432], [1.789, 3.624, 18.307], [4.919, 0.36, 18.372], [4.882, 7.174, 18.429], [4.9, 3.631, 18.348], [0.106, 8.985, 19.898], [0.104, 5.402, 20.097], [0.11, 2.08, 20.013], [3.347, 9.028, 19.992], [3.333, 5.329, 20.027], [3.335, 1.995, 20.061], [1.627, 0.309, 21.605], [1.787, 7.21, 21.54], [1.714, 3.618, 21.855], [5.049, 0.328, 21.586], [4.885, 7.189, 21.522], [4.951, 3.611, 21.825]]}}], "notes_on_the_results": {"notes": ["in cell 1 one or more of the contact's atoms have at least four O neighbours, as in their oxide, which the mixed layer's thickness can miss; the barrier is that of this reacted interface", "at electron barriers under 0.37 eV the Fermi level is inside r²SCAN's own conduction band, whose electrons may hold the barrier up", "in its cell the two crystals have mixed, so the interface isn't abrupt: the barrier there is that of the mixed layer found, and not of the contact's own crystal and face, and the interface energy includes the heat of that reaction, as far as this thin cell and short search let it go", "the search could add or remove atoms at the chemical potentials given, as if from a reservoir, and the interface energy includes what that gained; had the two crystals been their only source, with pure elements left over, the same cells would give −1.13 J/m², or less if those elements reacted in turn"]}, "run_times": ["structure search with the learned potential PET-MAD (189 atoms): 530 s on 16 vCPUs (Intel Xeon).", "r²SCAN relaxation in our DFT code (189 atoms): 194 s on 16 vCPUs (AMD EPYC).", "r²SCAN single point in our DFT code (189 atoms): 1,113 s on 16 vCPUs (AMD EPYC)."]}